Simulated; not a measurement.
{"formula": "La5ZnSe4", "space_group": "I4/mmm", "property": "Bader charges", "method": {"name": "r²SCAN+rVV10, with Bader's analysis of the density", "program": "our DFT code", "known_error": "In our tests on over 100 crystals, our DFT code's and VASP's mean charges of an element differed by 0.01 e in the median, and by about 0.3 e at most, in perchlorates, where our DFT code's match a calculation with all the electrons."}, "notes": ["Sites are numbered by element in the order of the structure's list, and are given only where an element's atoms differ by 0.05 e or more.", "A Bader charge is not an oxidation state: in a salt it's usually smaller, and in an alloy it also counts how the atoms share the space.", "Our own script averages the atoms' charges, and gives any maximum of the density on a bond between two like atoms of a non-metal or metalloid to those atoms.", "Electrons between the atoms, as in an electride, count as an atom's unless the density has a maximum there."], "structure": {"cell": {"a": 4.305, "c": 30.75}, "sites": [["La", "2a", 0, 0, 0], ["La", "4e", 0, 0, 0.1992], ["La", "4e", 0, 0, 0.3991], ["Zn", "2b", 0, 0, 0.5], ["Se", "4e", 0, 0, 0.1011], ["Se", "4e", 0, 0, 0.2993]], "relaxed_in": "r²SCAN+rVV10", "starting_structure": "a calculated one from the Alexandria database"}, "values": {"mean_charges_e": {"La": 1.49, "Zn": -1.4, "Se": -1.51}, "charges_of_unlike_sites_e": {"La1": 1.28, "La2": 1.56, "La3": 1.52}, "mean_basin_volumes_Å3": {"La": 24.2, "Zn": 32.4, "Se": 32.9}}, "ground_state": {"method": "r²SCAN+rVV10", "program": "our DFT code", "energy_above_hull_meV_per_atom": 37, "magnetic_order": "none"}, "run_times": {"this_property": ["Our DFT code, r²SCAN+rVV10 single point with Bader charges (10 atoms, 324 k-points): 41 s on 4 vCPUs (AMD EPYC)."]}}